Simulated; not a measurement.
{"formula": "NiIrZnGa", "space_group": "F-43m", "property": "Bader charges", "method": {"name": "r²SCAN, with Bader's analysis of the density", "program": "our DFT code", "known_error": "In our tests on over 100 crystals, our DFT code's and VASP's mean charges of an element differed by 0.01 e in the median, and by about 0.3 e at most, in perchlorates, where our DFT code's match a calculation with all the electrons."}, "notes": ["A Bader charge is not an oxidation state: in a salt it's usually smaller, and in an alloy it also counts how the atoms share the space.", "Our own script averages the atoms' charges, and gives any maximum of the density on a bond between two like atoms of a non-metal or metalloid to those atoms.", "Electrons between the atoms, as in an electride, count as an atom's unless the density has a maximum there.", "The values leave out spin–orbit coupling."], "caution": "The crystal's structure or ground state is in some doubt; see the notes after the results.", "structure": {"cell": {"a": 5.903}, "sites": [["Ni", "4a", 0, 0, 0], ["Ir", "4b", 0.5, 0.5, 0.5], ["Zn", "4c", 0.25, 0.25, 0.25], ["Ga", "4d", 0.75, 0.75, 0.75]], "relaxed_in": "r²SCAN", "starting_structure": "a calculated one from the Alexandria database"}, "values": {"mean_charges_e": {"Ni": -0.02, "Ir": -1.13, "Zn": 0.5, "Ga": 0.65}, "mean_basin_volumes_Å3": {"Ni": 11.5, "Ir": 19.0, "Zn": 10.1, "Ga": 10.8}}, "ground_state": {"method": "r²SCAN", "program": "our DFT code", "energy_above_hull_meV_per_atom": 10, "magnetic_order": "ferromagnetic", "kind_of_order_is_decided_in_this_method": false}, "notes_on_the_results": {"notes": ["The remaining notes are on the crystal's structure and ground state.", "The magnetic order is undecided, since the lowest states are too close to rank with confidence. DFT often gives a metal weak moments that the real one lacks, so this one's may not be real."]}, "run_times": {"this_property": ["Our DFT code, r²SCAN single point with Bader charges (4 atoms, 16×16×16 k-mesh, spin-polarised): 78 s on 4 vCPUs (AMD EPYC)."]}}